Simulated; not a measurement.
{"formula": "Ti3Nb2In3", "space_group": "Immm", "property": "orbital make-up of the electronic states", "method": {"name": "r²SCAN, with Löwdin's projections of the states", "program": "our DFT code", "known_error": "In our tests on 61 crystals, our DFT code and VASP agreed within 0.05 eV on a centre and 1 point on a share nine times in ten, but another choice of orbitals often changes a share by 10 to 60% of itself, and typically moves a centre by 0.1 eV, or by 0.3 for an early metal's d and 0.7 for a metal's p."}, "notes": ["Our DFT code projects the states on free atoms' orbitals, made orthogonal by Löwdin's method, and our own script averages over energy, so counts and shares are approximate.", "A shell's centre is the mean energy of the middle 80% of its filled states, over all its element's atoms, and its marks are the means around their 10% and 90% points. Its count includes its share of the bonds, so a formally empty shell has one too.", "Energies are from the Fermi level, and states are counted down to −17 eV. A shell may have gaps between its marks, so its centre is a mean and needn't be a level. Weight in a distant band can pull a mark far out, and the centre too.", "Densities of states are of both spins, and are converged to about 5%, except beside narrow peaks and in dips. Those at the Fermi level are averaged over about 0.1 eV, so beside a steep edge they take in its tail.", "The rest of the states lies in shells that aren't named, such as most elements' outer s, or in no orbital, as between the atoms. Most metals' empty p shells aren't projected on, so their neighbours' counts and shares take in part of that weight.", "These states are calculated without spin–orbit coupling, which would split In 5p.", "The remaining notes are on the crystal's structure and ground state.", "r²SCAN can give a metal moments that are too large, or that the real one lacks, and can choose the wrong order."], "structure": {"cell": {"a": 3.934, "b": 4.367, "c": 17.676}, "sites": [["Ti", "2a", 0, 0, 0], ["Ti", "4j", 0.5, 0, 0.1231], ["Nb", "4i", 0, 0, 0.2437], ["In", "2c", 0.5, 0.5, 0], ["In", "4j", 0.5, 0, 0.3708]], "relaxed_in": "r²SCAN", "starting_structure": "a calculated one from the Alexandria database"}, "values": {"filled_shells": {"Ti 3d": {"electrons_per_atom": 2.9, "centre_eV": -1.59, "lower_mark_eV": -3.8, "upper_mark_eV": -0.4}, "Nb 4d": {"electrons_per_atom": 4.3, "centre_eV": -1.81, "lower_mark_eV": -3.9, "upper_mark_eV": -0.5}, "In 5s": {"electrons_per_atom": 1.1, "centre_eV": -6.38, "lower_mark_eV": -8.7, "upper_mark_eV": -2.9}, "In 5p": {"electrons_per_atom": 2.4, "centre_eV": -3.0, "lower_mark_eV": -6.6, "upper_mark_eV": -1.0}}, "states_at_the_fermi_level_per_eV_per_atom": 0.58, "mean_states_per_eV_per_atom_in_ranges_from_the_fermi_level": {"−1.5 to 0 eV": 0.79, "−0.3 to 0 eV": 0.53, "0 to 0.3 eV": 0.73, "0 to 1.5 eV": 0.95}, "shares_at_the_fermi_level_percent": {"Ti 3d": 53, "Nb 4d": 31, "In 5p": 9, "In 5s": 1, "the rest": 5}, "states_at_the_fermi_level_per_eV_per_atom_of_its_element": {"Ti 3d": 0.83, "Nb 4d": 0.73, "In 5s": 0.014, "In 5p": 0.15}}, "ground_state": {"method": "r²SCAN", "program": "our DFT code", "energy_above_hull_meV_per_atom": 37, "magnetic_order": "antiferromagnetic"}, "notes_on_the_results": {"notes": ["Within 1.5 eV of the Fermi level the density of states, per eV and atom and averaged over about 0.1 eV, is highest (1.18) at the upper end of that range. Within 1.5 eV of the Fermi level it is lowest (0.51) at −0.25 eV."]}, "run_times": {"this_property": ["Our DFT code, r²SCAN single point with density of states (16 atoms, 405 k-points, 2,312-point k-mesh for the density of states, spin-polarised): 3.7 min on 16 vCPUs (AMD EPYC)."]}}